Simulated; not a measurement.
{"formula": "Fe2Pd7", "space_group": "Fmmm", "property": "relaxed structure and formation energy", "method": {"name": "r²SCAN", "program": "dft", "known_error": "On magnetic metals in our tests, it missed measured formation enthalpies by 0.08 eV per atom and volumes by 2% on average. Its competing phases and elements may have used one too. Put on one zero, their energies agreed within 0.13 meV per atom in nine of ten, but about one magnetic run in fifty ended in another state."}, "notes": ["A learned potential took the relaxation's first steps, and DFT finished it. No distortion of lower symmetry was looked for, except any that an order of spins or orbitals brings, so the crystal may be unstable against one.", "The hull is built from a list of measured and predicted phases of these elements, in the same method. Most of those were relaxed by a learned potential and then loosely by DFT, which in a few left the potential's cell as it was.", "In our tests the cohesive energies of 22 transition metals missed by 0.4 eV per atom on average, and a compound carries its elements' errors in proportion.", "The states at the Fermi level are averaged over about 0.1 eV.", "A label such as Pd1 counts that element's sites, in the structure's order.", "The formation energy is relative to ferromagnetic bcc Fe and fcc Pd (ferromagnetic in r²SCAN, unlike the real metal; the moments lower it by about 10 meV per atom).", "Our list of phases has no other structure of this formula, so none was compared.", "r²SCAN puts the magnetic metals Cr, Fe and Co too low in energy beside many of their compounds, so one that has been made can seem unstable, most of all where that element is among its competing phases. In our tests, the formation energies of CoSb, Co₂P, Zr₂Co, HfCo₂, FeGe, FeSi and Cr₃Si lay about 0.1 to 0.2 eV per atom above measured ones, but those of Pt's alloys with Cr or Fe (CrPt₃, FePt, FePt₃ and Fe₃Pt) lay about as far below.", "r²SCAN can give a metal moments that are too large, or that the real one lacks, and can choose the wrong order."], "values": {"formation_energy_eV_per_atom": -0.156, "energy_above_hull_meV_per_atom": 0, "cohesive_energy_eV_per_atom": 4.38, "band_gap_eV": 0.0, "states_at_fermi_level_per_eV_per_atom": 0.51, "unenhanced_sommerfeld_coefficient_mJ_per_K2_per_mol_of_atoms": 1.19, "density_g_per_cm3": 10.9, "volume_Å3_per_atom": 14.5, "magnetic_order": "ferromagnetic", "kind_of_order_is_decided_in_this_method": true, "net_moment_μB_per_formula_unit": 9.11, "dimensions_of_bonding": 3, "is_polar": false, "nearest_neighbours_Å": {"Fe–Pd": 2.62, "Pd–Pd": 2.68}, "neighbours": {"Fe": "10 Pd at 2.62 to 2.73 Å and 2 Fe at 2.96 Å [cuboctahedron]", "Pd1": "8 Pd (4 at 2.68 and 4 at 2.70 Å) and 4 Fe at 2.73 Å [cuboctahedron]", "Pd2": "2 Fe at 2.62 Å and 10 Pd (2 at 2.70, 2 at 2.72 and 6 at 2.84 Å) [cuboctahedron]", "Pd3": "3 Fe (2 at 2.64 and 1 at 2.67 Å) and 9 Pd at 2.68 to 2.87 Å [cuboctahedron]"}, "lowest_mixture_of_other_formulas": [{"formula": "FePd3", "space_group": "Pm-3m", "share_of_atoms": 0.667, "formation_energy_eV_per_atom": -0.156, "structure_is_from": "the Materials Project"}, {"formula": "FePd5", "space_group": "Cmmm", "share_of_atoms": 0.333, "formation_energy_eV_per_atom": -0.135, "structure_is_from": "Alexandria"}], "energy_above_that_mixture_meV_per_atom": -7}, "structure": {"cell": {"a": 3.957, "b": 11.092, "c": 11.891}, "sites": [["Fe", "8i", 0, 0, 0.3424], ["Pd", "4a", 0, 0, 0], ["Pd", "8h", 0, 0.3344, 0], ["Pd", "16m", 0, 0.1562, 0.1715]], "relaxed_in": "r²SCAN", "before_relaxation": {"source": "a guess, made by putting other elements into another crystal's structure, and relaxing or resizing it with learned potentials", "space_group": "Fmmm", "cell": {"a": 3.961, "b": 11.13, "c": 11.89}, "sites": [["Fe", "8i", 0, 0, 0.3428], ["Pd", "4a", 0, 0, 0], ["Pd", "8h", 0, 0.334, 0], ["Pd", "16m", 0, 0.1564, 0.1712]]}}, "notes_on_the_results": {"notes": ["The relaxed crystal is itself among the listed phases, one built by analogy with a form of Fe₂NiPd₆."]}, "run_times": {"relaxation_and_ground_state": ["The learned potential PET-OMat, first guess at the structure, which DFT may not use (9 atoms): 8 s on 4 vCPUs (Intel Xeon).", "r²SCAN single point, 6 runs (9 atoms): from 11 s (81 k-points, spin-polarised) to 30 s (324 k-points, spin-polarised, light settings) on 4 vCPUs (AMD EPYC), summing to 1.9 min.", "r²SCAN single point, 13 runs (spin-polarised): from 11 s (18 atoms, 160 k-points, light settings) to 1.9 min (36 atoms, 324 k-points) on 16 vCPUs, summing to 6.0 min.", "r²SCAN relaxation, 4 runs (spin-polarised): from 19 s (18 atoms, 180 k-points, 5 steps) to 2.8 min (36 atoms, 324 k-points, 4 steps) on 16 vCPUs (AMD EPYC), summing to 4.0 min.", "r²SCAN single point (9 atoms, 324 k-points, spin-polarised, light settings): 74 s on 4 vCPUs (AMD EPYC).", "r²SCAN single point with band energies (9 atoms, 1,296 k-points, bands at 259 k-points, spin-polarised): 32 s on 16 vCPUs (AMD EPYC).", "Together these used 3.0 vCPU-hours."]}}